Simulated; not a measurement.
{"material": "amorphous Ga₅₀Si₃₀W₂₀ oxide", "nominal_atomic_percent": {"Ga": 16.95, "O": 66.1, "Si": 10.17, "W": 6.78}, "how_its_cells_were_made": "The learned potential PET-MAD-S 1.6 cooled 6 melts of about 100 atoms (starting temperature 3500 to 4100 K) at 77 to 91 K/ps, with its pressure corrected to DFT's, to 45% of their starting temperature, and then to 300 K in a few ps. VASP, in r²SCAN+rVV10 without spin, then relaxed each glass's atoms and volume at 0 K. Springs kept the hot anions from pairing. So fast a quench leaves more disorder than a real glass has, and the composition may really crystallise or unmix.", "cell": "Number 1 of 6. One cell's values scatter about the glass's.", "atoms_in_the_cell": {"Ga": 16, "O": 65, "Si": 10, "W": 7}, "structure": {"method": "A learned potential's quench, last relaxed in r²SCAN+rVV10 by our DFT code.", "cubic_cell_side_angstrom": 11.358, "positions_angstrom": {"Ga": [[9.1, 4.45, 9.12], [7.81, 6.7, 10.86], [11.15, 6.31, 6.96], [8.7, 8.19, 2.58], [6.12, 10.82, 6.23], [5.12, 9.04, 4.2], [6.75, 10.52, 9.71], [0.66, 3.92, 9.72], [2.74, 8.36, 2.4], [0.06, 8.93, 0.76], [1.49, 4.23, 5.07], [2.69, 5.23, 2.46], [4.73, 0.73, 3.26], [8.48, 4.65, 3.5], [6.31, 5.3, 8.41], [0.73, 0.73, 5.13]], "O": [[8.49, 10.72, 9.91], [3.16, 10.75, 10.26], [2.07, 5.05, 9.28], [9.88, 9.92, 5.99], [9.27, 6.11, 2.72], [8.04, 1.27, 3.48], [1.11, 11.02, 3.8], [0.46, 2.63, 4.93], [4.9, 2.56, 3.28], [4.76, 0.52, 6.97], [4.65, 4.52, 8.48], [8.3, 10.06, 2.27], [3.46, 11.1, 2.44], [10.64, 5.19, 9.98], [10.61, 8.06, 2.21], [10.15, 0.89, 5.0], [6.86, 4.38, 2.75], [6.11, 9.68, 11.27], [3.92, 8.19, 0.99], [5.67, 0.67, 9.87], [9.05, 2.67, 9.14], [6.0, 8.49, 2.68], [3.2, 1.71, 8.68], [1.69, 6.8, 2.31], [3.37, 1.34, 4.86], [5.5, 10.88, 4.43], [8.27, 5.35, 5.14], [7.31, 4.17, 7.4], [5.9, 8.87, 5.92], [7.7, 7.57, 1.15], [1.35, 1.09, 1.59], [8.26, 8.11, 6.92], [10.4, 10.31, 0.4], [3.0, 4.61, 4.17], [6.14, 7.05, 8.04], [6.0, 0.49, 1.8], [1.2, 5.11, 6.66], [3.38, 6.56, 7.26], [0.27, 5.27, 4.02], [9.7, 3.29, 3.41], [4.5, 5.59, 2.34], [1.68, 0.58, 6.69], [10.66, 0.84, 10.01], [3.02, 3.34, 6.61], [0.18, 2.8, 8.36], [5.92, 6.91, 10.99], [9.29, 3.08, 6.02], [10.55, 7.39, 5.65], [3.44, 8.48, 4.02], [9.63, 5.22, 7.44], [3.46, 1.92, 0.22], [5.51, 4.74, 5.15], [9.27, 7.4, 10.1], [7.57, 5.16, 9.86], [0.4, 7.51, 11.06], [2.28, 3.62, 1.81], [1.02, 2.79, 11.02], [8.77, 0.97, 0.62], [7.75, 0.22, 6.25], [10.07, 0.73, 7.51], [6.43, 9.74, 8.09], [8.45, 8.37, 4.34], [0.08, 7.22, 8.47], [11.27, 5.06, 1.27], [1.55, 9.65, 1.66]], "Si": [[1.97, 2.41, 0.85], [9.31, 8.4, 5.69], [6.69, 8.31, 7.27], [9.6, 11.36, 10.88], [10.13, 2.56, 4.75], [10.81, 6.9, 9.9], [8.54, 4.48, 6.43], [10.33, 1.78, 8.72], [1.86, 11.13, 2.38], [9.33, 0.05, 6.26]], "W": [[5.21, 4.32, 3.52], [3.26, 1.47, 6.6], [11.13, 6.16, 2.54], [3.9, 0.91, 10.12], [3.03, 4.99, 7.77], [7.77, 0.37, 2.05], [5.71, 8.23, 0.87]]}}, "density": {"method": "The volume that VASP's r²SCAN+rVV10 gave after the learned potential's quench.", "known_error": "It was 4% from the measured density (root mean square) in 45 oxide glasses and dense films.", "g_per_cm3": 4.22}, "thermal_conductivity": {"method": "Calculated by the harmonic theory of Allen and Feldman, in r²SCAN+rVV10 without spin, by our plane-wave PAW DFT code. That relaxed the cell's atoms again at its volume, to 0.003 eV/Å, and found its force constants by perturbation theory, at 500 eV and Γ. They were interpolated to 4×4×4 wavevectors, with the long-ranged forces of the Born charges. A mode's diffusivity sums its couplings to the others by the heat flux, and we gave that sum's delta function a Gaussian's standard deviation of 1.2 meV, which is four spacings of the lower half of the modes. The modes have Bose–Einstein statistics, and the structure is frozen at every temperature. Anharmonicity, the long free paths of sound waves, any electrons' heat and a film's interfaces are left out.", "known_error": "It usually reads low, and it failed its check on films. For about 55 bulk oxide glasses at room temperature, it gave a median 0.8 of the measured value, and 0.65 to 1.1 for eight in ten. About a quarter of those were measured as diffusivities, which we multiplied by our own heat capacities. For 19 oxide and nitride films the median was 0.8 too, but that range was 0.5 to 1.6, and it predicted the changes between one laboratory's films no better than assuming none. In–Zn and In–Ga–Zn oxides read 0.45 to 0.75, and no oxide of Hf or Zr could be checked. Other temperatures are nearly unchecked, and the cold values can be much lower still, as Si₃N₄'s was at 100 K.", "at_300_k_w_per_m_k": 0.504, "along_x_y_and_z_at_300_k_w_per_m_k": [0.5, 0.509, 0.503], "by_temperature_w_per_m_k": {"100 K": 0.317, "150 K": 0.396, "200 K": 0.445, "250 K": 0.479, "300 K": 0.504, "400 K": 0.537, "500 K": 0.558, "600 K": 0.571}}, "dielectric_response": {"method": "Perturbation theory in r²SCAN+rVV10 by our DFT code, on a shifted 2×2×2 mesh, with the ions' part from the harmonic modes at Γ. One soft mode can dominate that part in a cell.", "known_error": "These weren't themselves checked against measurements. In 356 oxide cells both constants were a median 2% above those of a method in VASP, whose static constant erred by about 25% against measured oxides. That one was 1.6 to 1.8 times too high for five of nine films with much La or Zr, and only 0.4 to 0.6 of the four highest measured constants, those of Nb₂O₅, SrTa₂O₆, LaLuO₃ and a bismuth borate.", "electronic_dielectric_constant": 2.81, "static_dielectric_constant": 7.46, "mean_born_charges_e": {"Ga": 2.97, "O": -1.72, "Si": 3.32, "W": 4.41}}, "run_times": ["r²SCAN+rVV10 relaxation, perturbation theory with a field and Allen–Feldman sums in our DFT code (98 atoms): 570 s on 16 vCPUs (AMD EPYC)."]}